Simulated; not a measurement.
{"formula": "Ba2GdInSe5", "space_group": "Cmc2_1", "property": "relaxed structure and ground state", "method": {"name": "LAK", "program": "VASP 6.6.1", "in_general": "The crystal is relaxed with density functional theory in VASP, a plane-wave PAW code, using LAK, a meta-GGA functional, with spin. DFT starts from a learned potential's guess (PET-MAD or PET-OMat) where that lies near the starting structure, and from the starting structure too where the guess goes far. A few collinear magnetic orders are tried wherever a moment survives, and the relaxation keeps the starting symmetry unless such an order lowers it. All this is at 0 K, for perfectly ordered crystals, without zero-point energy, spin–orbit coupling, a Hubbard U or long-range dispersion forces. VASP gives the energies, forces and stresses, and our own optimiser moves the atoms and the cell, with the stress corrected for the finite cutoff."}, "caution": "Some of these results are doubtful; see the notes after them.", "values": {"volume_Å3_per_atom": 31.95, "density_g_per_cm3": 5.44, "formation_energy_eV_per_atom": -1.862, "band_gap_eV": 1.78, "least_direct_gap_eV": 1.78, "magnetic_order": "ferromagnetic", "net_spin_moment_μB_per_formula_unit": 7.0, "largest_atomic_spin_moment_μB": 7.0}, "structure": {"cell": {"a": 4.358, "b": 19.361, "c": 13.63}, "sites": [["Ba", "4a", 0, 0.1161, 0], ["Ba", "4a", 0, 0.1318, 0.3661], ["Gd", "4a", 0, 0.2111, 0.6603], ["In", "4a", 0, 0.4463, 0.2416], ["Se", "4a", 0, 0.05, 0.6306], ["Se", "4a", 0, 0.2895, 0.0196], ["Se", "4a", 0, 0.314, 0.3087], ["Se", "4a", 0, 0.3556, 0.6795], ["Se", "4a", 0, 0.4959, 0.9099]], "relaxed_in": "LAK", "starting_structure": "a measured one from the Crystallography Open Database", "before_relaxation": {"space_group": "Cmc2_1", "cell": {"a": 4.269, "b": 18.79, "c": 13.269}, "sites": [["Ba", "4a", 0, 0.1166, 0], ["Ba", "4a", 0, 0.1319, 0.3678], ["Gd", "4a", 0, 0.2109, 0.664], ["In", "4a", 0, 0.4485, 0.2447], ["Se", "4a", 0, 0.0491, 0.6321], ["Se", "4a", 0, 0.2909, 0.0217], ["Se", "4a", 0, 0.3138, 0.314], ["Se", "4a", 0, 0.3581, 0.6814], ["Se", "4a", 0, 0.495, 0.9157]]}}, "measured": ["Measured at 153 K: a = 4.269 Å, b = 18.790 Å and c = 13.269 Å (Yin et al., Inorganic Chemistry, 2012; COD 4329521). The relaxed volume is 8.1% larger. In the measured cell, the relaxed fractional coordinates put every atom within 0.05 Å of its measured place."], "notes_on_the_results": {"notes": ["Relaxed Ba₂GdInSe₅: space group Cmc2_1, 18 atoms in the primitive cell, 31.95 Å³ per atom, 5.44 g/cm³", "Neighbours: Ba1 and Ba2 have 8 Se at 3.32 to 3.94 Å. Gd has 6 Se at 2.81 to 3.14 Å [GdSe₆ octahedron, uneven bonds, angles 84 to 97°]. In has 4 Se (1 at 2.55, 2 at 2.65 and 1 at 2.72 Å) [InSe₄, with angles of 96, 103, 110 and 120°]. Se1 has 2 In at 2.65 Å (110° apart), 1 Gd at 3.14 Å and 2 Ba at 3.68 and 3.94 Å. Se2 has 2 Gd at 2.90 Å (97° apart) and 3 Ba (1 at 3.37 and 2 at 3.38 Å). Se3 has 1 In at 2.72 Å, 2 Gd at 3.01 Å and 3 Ba (1 at 3.61 and 2 at 3.66 Å). Se4 has 1 Gd at 2.81 Å and 4 Ba (2 at 3.32 and 2 at 3.36 Å). Se5 has 1 In at 2.55 Å and 4 Ba (2 at 3.35 and 2 at 3.42 Å). The shortest Gd–In distance is 3.91 Å.", "Formation energy: −1.862 eV per atom, from bcc Ba (space group Im-3m), ferromagnetic hcp Gd (space group P6_3/mmc), tetragonal In (space group I4/mmm) and trigonal Se (space group P3_121).", "Magnetism: undecided, since the lowest states are too close to rank with confidence. One has opposed spins and no net moment, and the results here are for another, which is ferromagnetic, with a net moment of 7.00 μB per formula unit (μ₀M = 0.284 T). The moments within atomic spheres, whose radii are about 0.4 of each atom's shortest bond and so grow with it, are Gd 7.00 μB.", "No state is clearly lower than this one, of those found from seven collinear starts. On the structure relaxed from parallel spins, rougher runs with fewer k-points give the states these energies in meV per Gd, by the share of Gd–Gd pairs that are opposed: all at 4.36 Å, half at 7.31 Å and half at 9.92 Å, −1.1; none at 4.36 Å, all at 7.31 Å and all at 9.92 Å, −0.2; none at 4.36 Å, none at 7.31 Å and all at 9.92 Å, −0.2; none at 4.36 Å, all at 7.31 Å and none at 9.92 Å, −0.1; parallel, 0. With the full k-points, and relaxed only where that promised a gain, the best other state lies 1.0 meV per Gd lower. That is within these runs' error, and here parallel spins are shown. The list leaves out further states, from 0.0 up.", "Band gap (LAK): 1.78 eV, direct, at Γ. Both edges belong to the majority spin."]}, "run_times": {"this_calculation": ["VASP, LAK single point, 6 runs (18 atoms, spin-polarised, light settings): from 18 min (10 k-points) to 36 min (24 k-points) on 4 vCPUs (Intel Xeon), summing to 2.4 h.", "VASP, LAK single point, 9 runs (spin-polarised): from 16 min (36 atoms, 6 k-points, light settings) to 68 min (36 atoms, 30 k-points) on 16 vCPUs (AMD EPYC), summing to 4.2 h.", "The learned potential PET-OMat, finite-difference Hessian to precondition DFT's relaxation (18 atoms): 11 s on 4 vCPUs (AMD EPYC).", "VASP, LAK relaxation (18 atoms, 10 k-points, spin-polarised, 4 steps): 26 min on 16 vCPUs (AMD EPYC).", "VASP, LAK single point with band energies (18 atoms, 60 k-points, bands at 59 k-points, spin-polarised): 33 min on 16 vCPUs (AMD EPYC).", "Together these used 92 vCPU-hours."]}}